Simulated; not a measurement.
{"formula": "BaMoO4", "space_group": "I4_1/a", "property": "the elastic constants, and the bulk, shear and Young's moduli, in HSE06", "method": {"name": "small strains in HSE06, starting from the crystal as relaxed in HSE06", "program": "dft", "run_in": "HSE06", "as_run": ["The DFT code strained the relaxed crystal in HSE06. Its stresses are corrected for a coarse k-mesh by runs of r²SCAN."], "in_general": "The crystal is relaxed in HSE06, with D3 dispersion if its ground state is in HSE06+D3 or has layers, chains or molecules, and strained slightly along each independent direction, in its magnetic order. Each cell's atoms are relaxed on a coarse k-mesh, and r²SCAN's change of stress on a fine one corrects for that, except in magnetic, correlated or nearly gapless insulators. The moduli are Hill's means at 0 K. The DFT code relaxes the crystal and each strained cell's atoms, and gives the stresses. Our own scripts combine them and fit the constants."}, "notes": ["The DFT code strained the relaxed crystal in HSE06. Its stresses are corrected for a coarse k-mesh by runs of r²SCAN."], "structure": {"origin_choice": 2, "cell": {"a": 5.622, "c": 12.797}, "sites": [["Ba", "4a", 0, 0.25, 0.125], ["Mo", "4b", 0, 0.25, 0.625], ["O", "16f", 0.118, 0.0184, 0.7016]], "relaxed_in": "HSE06", "starting_structure": "a measured one from the Crystallography Open Database"}, "values": {"bulk_modulus_in_HSE06_in_GPa": 59, "shear_modulus_in_HSE06_in_GPa": 25, "Young's_modulus_in_HSE06_in_GPa": 66}, "notes_on_the_results": {"notes": ["Elastic constants in GPa (atoms relaxed under strains of about 1%, x along a and y in the plane of a and b): C₁₁ = 94.0, C₁₂ = 49.9, C₁₃ = 41.7, C₃₃ = 82.9, C₄₄ = 27.5, C₆₆ = 30.8, C₁₆ = −10.1.", "A polycrystal, by Hill's mean: bulk modulus 59.5 GPa, shear modulus 25.3 GPa, Young's modulus 66.4 GPa, Poisson's ratio 0.31.", "Held at the hybrid's lattice and not its own, and with its atoms relaxed, r²SCAN gives a bulk modulus of 61.9 GPa and a shear modulus of 25.4 GPa."]}, "run_times": {"this_calculation": ["r²SCAN relaxation in a fixed cell for the elastic constants, 5 runs (12 atoms, 5×5×5 k-mesh): from 21 s (4 steps) to 79 s (7 steps) on 16 vCPUs (Intel Xeon), summing to 4.6 min.", "HSE06 relaxation in a fixed cell for the elastic constants, 4 runs (12 atoms, 16 k-points): from 1.7 min (3 steps) to 3.9 min (4 steps) on 16 vCPUs (Intel Xeon), summing to 12 min.", "r²SCAN single point for the elastic constants, 8 runs (12 atoms): from 4 s (16 k-points) to 44 s (5×5×5 k-mesh) on 4 vCPUs (Intel Xeon), summing to 2.6 min.", "Together these used 4.5 vCPU-hours."]}}